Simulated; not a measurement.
{"material": "Hf0.5Zr0.5O2 with Sr on 6.25% of the cation sites and compensating vacancies on 3.12% of the O sites, as a (001) film at -2% biaxial strain", "wanted": "its permittivity, stiffness and piezoelectric constants", "series": ["Hf0.5Zr0.5O2 with n Sr on cation sites and n anion vacancies, in a cell of 32 formula units, as a (001) film at -2% strain: the number n changes", "Hf0.5Zr0.5O2 with 2 Sr on cation sites and 2 anion vacancies, in a cell of 32 formula units, as a (001) film: the strain changes", "Fluorite oxides with 2 Sr on cation sites and 2 anion vacancies, in a cell of 32 formula units, as a (001) film at -2% strain: the host changes", "Hf0.5Zr0.5O2 with 2 X on cation sites and 2 anion vacancies, in a cell of 32 formula units, as a (001) film at -2% strain: the element X changes"], "method": "Plane-wave PAW DFT in our DFT code, at 0 K, in a neutral periodic cell of 32 formula units, Hf15Zr15Sr2O62, with a smooth cutoff centred at 570 eV (510 in HSE06). Structures were searched with the learned potential PET-MAD, and relaxed on the forces of r²SCAN+rVV10. The cations are in one fixed quasi-random arrangement. Vacancies and guest anions are on the lowest sites that a search of each stress-free phase found. The search for the tetragonal phase leans against forms in which Hf and Zr lose their eighth bond, so such a form can lie lower. The film is a bulk cell with no surfaces, whose plane is held at this strain from the same composition's stress-free polar phase (positive is tensile). It can stretch and shear out of that plane. The other phases are clamped to that plane, each in the lowest of the orientations that fit it best. One that wasn't found may last in an orientation that fits less well. Values in r²SCAN, PBEsol and LDA are each relaxed again in that functional, on its own lattice. Gaps are between the last filled and the first empty level on four k-points that include Γ, after a search for lower electronic states, and HSE06's are on the r²SCAN+rVV10 structures. Optical permittivities and Born charges are by perturbation theory, on k-points that our DFT code refines. The ions' harmonic response, the stiffness and the Berry phases are by finite differences on the k-point (¼, ¼, ¼).", "definitions": "Permittivities are relative and at fixed strain, stiffnesses are at fixed field, and piezoelectric constants are the proper ones. All are those of one domain, with no part from moving walls, hopping defects or a change of phase. Axes 1, 2 and 3 are x, y and z, which lie along or near each cell's a, b and c. In the polar phase a is the long axis, and c points along the polarisation as counted from the fluorite structure. The tetragonal phase has a cell like the fluorite's, and its fourfold axis is that of its largest shift, which is usually a. d33f is along the normal of the film, with the plane across it clamped. A mean is a third of the trace. Stiffnesses are the slopes of the stress in the strained state, and C13 is that of σ3. The effective polar frequency is that at which one vibration with all the Born charges' strength would give the ions' part of the permittivity. The shifts are means along axis 3, for a field or a strain along it, and linearity is tested only there. Coordinations are Hoppe's effective ones.", "known_errors": ["Mean errors of r²SCAN+rVV10 against measurements at room temperature, with marks that were set beforehand: monoclinic and polar fluorites' static permittivity, 17% on 4 values (mark 25%); bulk yttria-stabilised zirconia's static permittivity, 21% on 4 values (mark 20%) and 44% on 1 change with doping, which misses; doped tetragonal and cubic films' static permittivity, 41% on 6 values (mark 25%), which misses; yttria-stabilised zirconia's optical permittivity, 9% on 1 value (mark 10%).", "For HfO2 and its alloys alone, the sizes were off by these amounts: static permittivity −31 to +145% (8 values).", "For ZrO2 and its alloys alone, the sizes were off by these amounts: static permittivity −11 to +27% (6 values); optical permittivity +9% (1 value).", "Laboratories differ by up to about half on these permittivities. Stiffnesses, piezoelectric constants, strained films and uncompensated vacancies weren't checked against measurements.", "Against denser k-meshes, in one or two doped cells, the semilocal permittivities, stiffnesses and e33 moved by 0.2% at most, and the shears' e by under 2%, but the one k-point splits tetragonal HfO2's two equal principal values by up to 6%.", "In 16 polar cells VASP, along our DFT code's patterns of shifts, differed on average by 2.9% in the ions' part of ε33, 3.7% in e33 and 0.6% in C33.", "In 3 doped hafnias, the standard deviation between two or three quasi-random arrangements was 0 to 2% in the monoclinic phase's mean static permittivity, 1 to 5% in the polar one's, 18 to 39% in the tetragonal one's and 7 to 43% in e33.", "In 5 doped zirconias, the standard deviation between two or three quasi-random arrangements was 0 to 1% in the monoclinic phase's mean static permittivity, 1 to 10% in the polar one's, 2 to 7% in the tetragonal one's and 3 to 32% in e33."], "doubts": ["Some of these results are doubtful; see the notes after them."], "phases": {"polar orthorhombic (Pca2₁)": {"mean_static_permittivity": {"r²SCAN+rVV10": 21.9, "r²SCAN": 22.4, "PBEsol": 23.1, "LDA": 22.2}, "static_permittivity_normal_to_the_film": {"r²SCAN+rVV10": 25.1, "r²SCAN": 25.5, "PBEsol": 25.9, "LDA": 25.4}, "static_permittivity_11_22_33": {"r²SCAN+rVV10": [19.3, 21.3, 25.1], "r²SCAN": [19.8, 21.8, 25.5], "PBEsol": [20.4, 22.9, 25.9], "LDA": [19.3, 21.9, 25.4]}, "mean_optical_permittivity": {"r²SCAN+rVV10": 4.79, "r²SCAN": 4.77, "PBEsol": 5.21, "LDA": 5.22}, "e33_C_per_m2": {"r²SCAN+rVV10": -1.06, "r²SCAN": -0.79, "PBEsol": -0.93, "LDA": -1.29}, "e31_C_per_m2": {"r²SCAN+rVV10": -0.65, "r²SCAN": -0.7, "PBEsol": -0.54, "LDA": -0.32}, "e32_C_per_m2": {"r²SCAN+rVV10": -2.04, "r²SCAN": -1.92, "PBEsol": -1.9, "LDA": -2.05}, "e15_C_per_m2": {"r²SCAN+rVV10": -0.04, "r²SCAN": -0.09, "PBEsol": -0.03, "LDA": 0.06}, "e24_C_per_m2": {"r²SCAN+rVV10": 0.61, "r²SCAN": 0.62, "PBEsol": 0.66, "LDA": 0.67}, "d33f_pm_per_V": {"r²SCAN+rVV10": -2.9, "r²SCAN": -2.15, "PBEsol": -2.61, "LDA": -3.46}, "C11_C22_C33_GPa": {"r²SCAN+rVV10": [406, 338, 376], "r²SCAN": [397, 345, 381], "PBEsol": [388, 331, 367], "LDA": [409, 340, 381]}, "C23_C13_C12_GPa": {"r²SCAN+rVV10": [130, 135, 176], "r²SCAN": [132, 131, 172], "PBEsol": [129, 134, 173], "LDA": [133, 149, 189]}, "C44_C55_C66_GPa": {"r²SCAN+rVV10": [91, 87, 120], "r²SCAN": [89, 83, 116], "PBEsol": [84, 81, 113], "LDA": [88, 87, 118]}, "gap_eV": {"r²SCAN+rVV10": 4.12, "r²SCAN": 4.16, "PBEsol": 3.63, "LDA": 3.59, "HSE06": 5.23}, "lattice_constants_A": {"r²SCAN+rVV10": [5.169, 4.945, 5.183], "r²SCAN": [5.184, 4.957, 5.197], "PBEsol": [5.16, 4.939, 5.178], "LDA": [5.115, 4.902, 5.138]}, "what_explains_them_in_r²SCAN+rVV10": {"angles_deg": [89.9, 90.1, 90.0], "volume_per_cation_site_A3": 33.12, "density_g_per_cm3": 8.169, "by_element": {"Sr": {"coordination": 6.0, "bond_A": 2.437, "bader_charge_e": 1.59, "mean_born_charge_e": 2.66, "shift_against_O_pm_per_MV_per_cm": 0.86, "shift_against_O_pm_per_percent_of_strain": -1.92}, "Hf": {"coordination": 6.6, "bond_A": 2.111, "bader_charge_e": 2.71, "mean_born_charge_e": 5.19, "shift_against_O_pm_per_MV_per_cm": 0.85, "shift_against_O_pm_per_percent_of_strain": -0.83}, "Zr": {"coordination": 6.5, "bond_A": 2.124, "bader_charge_e": 2.67, "mean_born_charge_e": 5.27, "shift_against_O_pm_per_MV_per_cm": 0.88, "shift_against_O_pm_per_percent_of_strain": -0.9}, "O": {"coordination": 3.3, "bond_A": 2.119, "bader_charge_e": -1.35, "mean_born_charge_e": -2.62}}, "mean_stress_in_the_plane_GPa": -8.8, "anions'_mean_polar_shift_A": 0.294, "vacancies'_and_guest_anions'_sites": [{"what": "anion vacancy", "bonded_sites": ["Hf", "Sr", "Zr"], "nearest_dopant_A": 2.0, "nearest_vacancy_A": 6.8}, {"what": "anion vacancy", "bonded_sites": ["Hf", "Sr", "Zr"], "nearest_dopant_A": 2.0, "nearest_vacancy_A": 6.8}], "effective_polar_frequency_per_cm": 312, "ions'_part_of_the_permittivity_33": {"linear": 20.4, "between fields of ±1 MV/cm": 20.4}, "with_the_ions_clamped": {"e33_C_per_m2": 0.57, "C33_GPa": 428}, "ions'_part_of_e33_C_per_m2": {"linear": -1.63, "between strains of ±0.5%": -1.63}}}, "tetragonal (P4₂/nmc)": {"orientation": "It has its fourfold axis along the film's normal.", "mean_static_permittivity": {"r²SCAN+rVV10": 29.2, "r²SCAN": 30.2, "PBEsol": 30.7, "LDA": 29.7}, "static_permittivity_normal_to_the_film": {"r²SCAN+rVV10": 27.2, "r²SCAN": 27.4, "PBEsol": 28.0, "LDA": 26.3}, "static_permittivity's_principal_values": {"r²SCAN+rVV10": [23.8, 28.7, 35.0], "r²SCAN": [24.3, 29.3, 36.9], "PBEsol": [25.1, 29.7, 37.2], "LDA": [23.9, 27.7, 37.5]}, "mean_optical_permittivity": {"r²SCAN+rVV10": 4.8, "r²SCAN": 4.77, "PBEsol": 5.22, "LDA": 5.23}, "gap_eV": {"r²SCAN+rVV10": 4.35, "r²SCAN": 4.36, "PBEsol": 3.85, "LDA": 3.84, "HSE06": 5.51}, "lattice_constants_A": {"r²SCAN+rVV10": [5.169, 4.945, 5.216], "r²SCAN": [5.184, 4.957, 5.233], "PBEsol": [5.16, 4.939, 5.207], "LDA": [5.115, 4.902, 5.157]}, "share_of_Hf_and_Zr_with_eight_bonds_of_those_that_vacancies_allow": {"r²SCAN+rVV10": 0.36, "r²SCAN": 0.36, "PBEsol": 0.36, "LDA": 0.4}, "what_explains_them_in_r²SCAN+rVV10": {"angles_deg": [89.5, 89.4, 90.0], "volume_per_cation_site_A3": 33.32, "density_g_per_cm3": 8.117, "by_element": {"Sr": {"coordination": 6.9, "bond_A": 2.468, "bader_charge_e": 1.6, "mean_born_charge_e": 2.62, "shift_against_O_pm_per_MV_per_cm": 1.48}, "Hf": {"coordination": 6.6, "bond_A": 2.12, "bader_charge_e": 2.72, "mean_born_charge_e": 5.21, "shift_against_O_pm_per_MV_per_cm": 0.79}, "Zr": {"coordination": 6.7, "bond_A": 2.144, "bader_charge_e": 2.69, "mean_born_charge_e": 5.33, "shift_against_O_pm_per_MV_per_cm": 0.96}, "O": {"coordination": 3.4, "bond_A": 2.138, "bader_charge_e": -1.36, "mean_born_charge_e": -2.63}}, "mean_stress_in_the_plane_GPa": -5.5, "anions'_mean_tetragonal_shift_along_a_b_c_A": [0.04, 0.05, 0.23], "vacancies'_and_guest_anions'_sites": [{"what": "anion vacancy", "bonded_sites": ["Hf", "Hf", "Sr", "Zr"], "nearest_dopant_A": 2.1, "nearest_vacancy_A": 3.3}, {"what": "anion vacancy", "bonded_sites": ["Hf", "Sr", "Zr", "Zr"], "nearest_dopant_A": 2.1, "nearest_vacancy_A": 3.3}], "effective_polar_frequency_per_cm": 261, "ions'_part_of_the_permittivity_33": {"linear": 22.4, "between fields of ±1 MV/cm": 22.6}}}, "monoclinic (P2₁/c)": {"orientation": "It has its long axis (when stress-free) along the film's normal and its twofold axis in the film's plane.", "mean_static_permittivity": {"r²SCAN+rVV10": 18.0, "r²SCAN": 18.3, "PBEsol": 18.8, "LDA": 18.0}, "static_permittivity_normal_to_the_film": {"r²SCAN+rVV10": 15.8, "r²SCAN": 16.0, "PBEsol": 16.3, "LDA": 15.4}, "static_permittivity's_principal_values": {"r²SCAN+rVV10": [15.4, 18.8, 19.9], "r²SCAN": [15.5, 19.3, 20.1], "PBEsol": [15.9, 19.7, 20.9], "LDA": [15.2, 18.7, 20.2]}, "mean_optical_permittivity": {"r²SCAN+rVV10": 4.67, "r²SCAN": 4.63, "PBEsol": 5.06, "LDA": 5.08}, "gap_eV": {"r²SCAN+rVV10": 4.32, "r²SCAN": 4.34, "PBEsol": 3.8, "LDA": 3.76, "HSE06": 5.4}, "lattice_constants_A": {"r²SCAN+rVV10": [5.169, 4.945, 5.363], "r²SCAN": [5.184, 4.957, 5.396], "PBEsol": [5.16, 4.939, 5.374], "LDA": [5.115, 4.902, 5.321]}, "what_explains_them_in_r²SCAN+rVV10": {"angles_deg": [97.4, 90.0, 90.0], "volume_per_cation_site_A3": 33.98, "density_g_per_cm3": 7.96, "by_element": {"Sr": {"coordination": 5.3, "bond_A": 2.403, "bader_charge_e": 1.59, "mean_born_charge_e": 2.69, "shift_against_O_pm_per_MV_per_cm": 0.62}, "Hf": {"coordination": 6.5, "bond_A": 2.105, "bader_charge_e": 2.71, "mean_born_charge_e": 5.14, "shift_against_O_pm_per_MV_per_cm": 0.45}, "Zr": {"coordination": 6.4, "bond_A": 2.117, "bader_charge_e": 2.66, "mean_born_charge_e": 5.2, "shift_against_O_pm_per_MV_per_cm": 0.47}, "O": {"coordination": 3.3, "bond_A": 2.114, "bader_charge_e": -1.35, "mean_born_charge_e": -2.59}}, "mean_stress_in_the_plane_GPa": -8.5, "vacancies'_and_guest_anions'_sites": [{"what": "anion vacancy", "bonded_sites": ["Hf", "Sr", "Zr"], "nearest_dopant_A": 2.0, "nearest_vacancy_A": 7.3}, {"what": "anion vacancy", "bonded_sites": ["Hf", "Sr", "Zr"], "nearest_dopant_A": 2.0, "nearest_vacancy_A": 7.3}], "effective_polar_frequency_per_cm": 349, "ions'_part_of_the_permittivity_33": {"linear": 11.3, "between fields of ±1 MV/cm": 11.3}}}}, "changes": {"from": "Hf0.5Zr0.5O2 with Sr on 6.25% of the cation sites and compensating vacancies on 3.12% of the O sites, as a (001) film at 0% biaxial strain", "the polar phase's static permittivity normal to the film": {"r²SCAN+rVV10": -0.3, "r²SCAN": -0.7, "PBEsol": -0.4, "LDA": 0.4, "methods_agree_on_the_sign": "no"}, "the polar phase's e33, in C/m²": {"r²SCAN+rVV10": 0.41, "r²SCAN": 0.5, "PBEsol": 0.42, "LDA": 0.3, "methods_agree_on_the_sign": "yes"}, "the polar phase's d33 with its plane clamped, in pm/V": {"r²SCAN+rVV10": 1.35, "r²SCAN": 1.57, "PBEsol": 1.42, "LDA": 1.09, "methods_agree_on_the_sign": "yes"}, "the monoclinic phase's static permittivity normal to the film, with its long axis (when stress-free) along the film's normal and its twofold axis in the film's plane": {"r²SCAN+rVV10": -0.2, "r²SCAN": -0.4, "PBEsol": -0.3, "LDA": -0.2, "methods_agree_on_the_sign": "too close to tell"}}, "r²SCAN+rVV10_structure_of_the_polar_phase": {"cell_A": [[10.338, 0.0, 0.0], [0.0, 9.889, 0.0], [-0.021, 0.014, 10.365]], "fractional_positions": {"Sr": "0.0000 0.0186 0.9950; 0.7477 0.5177 0.7496", "Hf": "0.9808 0.9862 0.5047; 0.0192 0.7569 0.2506; 0.9812 0.4882 0.5007; 0.0117 0.2605 0.7425; 0.7329 0.7594 0.4930; 0.7311 0.2573 0.5035; 0.4988 0.7645 0.7393; 0.5147 0.7582 0.2477; 0.4925 0.4901 0.0032; 0.4852 0.4849 0.5017; 0.5210 0.2554 0.7507; 0.2642 0.9856 0.2516; 0.2334 0.7557 0.0009; 0.2296 0.7570 0.4985; 0.2535 0.2638 0.9880", "Zr": "0.0177 0.7536 0.7521; 0.9866 0.4802 0.9968; 0.0113 0.2642 0.2681; 0.7656 0.9810 0.7445; 0.7678 0.9911 0.2550; 0.7440 0.7669 0.0183; 0.7673 0.4899 0.2528; 0.7331 0.2561 0.0039; 0.4841 0.9865 0.9964; 0.4811 0.9904 0.4979; 0.5162 0.2575 0.2516; 0.2568 0.9884 0.7533; 0.2687 0.4886 0.7451; 0.2672 0.4901 0.2457; 0.2352 0.2556 0.4974", "O": "0.8591 0.8378 0.8689; 0.8765 0.8377 0.6225; 0.8730 0.8495 0.3774; 0.8789 0.8442 0.1354; 0.9526 0.5815 0.8231; 0.8161 0.5853 0.5315; 0.9410 0.5790 0.3062; 0.8111 0.5785 0.0490; 0.8871 0.3190 0.8881; 0.8792 0.3491 0.6225; 0.8673 0.3494 0.3801; 0.8840 0.3505 0.1327; 0.9362 0.0748 0.7671; 0.8057 0.0745 0.5498; 0.9401 0.0836 0.3148; 0.8060 0.0924 0.0841; 0.6157 0.8612 0.8733; 0.6242 0.8893 0.6247; 0.6152 0.8922 0.3752; 0.6287 0.9005 0.1277; 0.5761 0.6507 0.5820; 0.6862 0.6660 0.3082; 0.5702 0.6602 0.0705; 0.6145 0.3796 0.8840; 0.6211 0.3832 0.6199; 0.6204 0.3970 0.3764; 0.6328 0.3939 0.1292; 0.6776 0.1412 0.8286; 0.5660 0.1509 0.5762; 0.6809 0.1605 0.3235; 0.5534 0.1583 0.0707; 0.3658 0.8527 0.8727; 0.3728 0.8540 0.6213; 0.3672 0.8478 0.3729; 0.3836 0.8530 0.1213; 0.4669 0.5871 0.8203; 0.3247 0.5918 0.5708; 0.4356 0.5854 0.3165; 0.3191 0.5830 0.0651; 0.3754 0.3581 0.8693; 0.3813 0.3482 0.6231; 0.3687 0.3536 0.3728; 0.3855 0.3531 0.1220; 0.4237 0.0912 0.8232; 0.3117 0.0869 0.5718; 0.4308 0.0870 0.3206; 0.2948 0.0840 0.0674; 0.1239 0.8798 0.8708; 0.1274 0.8946 0.6231; 0.1185 0.8950 0.3781; 0.1391 0.8804 0.1334; 0.2002 0.6573 0.8173; 0.0700 0.6544 0.5701; 0.1873 0.6571 0.3231; 0.0747 0.6435 0.0774; 0.1298 0.3941 0.8733; 0.1328 0.3925 0.6253; 0.1204 0.3995 0.3752; 0.1298 0.3519 0.1181; 0.1675 0.1506 0.8380; 0.0629 0.1643 0.5537; 0.1833 0.1589 0.3125"}}, "notes_on_the_results": {"doubts": ["The methods disagree widely on the polar phase's e33, in C/m²: from -1.29 to -0.79.", "In every method the tetragonal cell has distorted with the cell's own period, and only 36 to 40% of the Hf and Zr that could have eight bonds keep them. That can halve its permittivity."]}, "run_times": ["one phase's search with PET-MAD, and its r²SCAN+rVV10 relaxations in our DFT code, 3 runs (94 atoms): 1,223 to 1,786 s each on 4 vCPUs (AMD EPYC).", "one phase's search with PET-MAD, and its r²SCAN+rVV10 relaxations in our DFT code, 3 runs (94 atoms): 1,847 to 3,118 s each on 8 vCPUs (AMD EPYC).", "one phase's r²SCAN+rVV10 relaxations in our DFT code as a clamped film, with starts and steps from PET-MAD, 3 runs (94 atoms): 129 to 412 s each on 8 vCPUs (AMD EPYC, Intel Xeon).", "r²SCAN+rVV10 relaxations and responses to fields and strains, for 3 phases, in our DFT code (94 atoms): 3,097 s on 16 vCPUs (AMD EPYC).", "the phases relaxed again in r²SCAN, in our DFT code, with steps from PET-MAD (94 atoms): 620 s on 8 vCPUs (Intel Xeon).", "r²SCAN relaxations and responses to fields and strains, for 3 phases, in our DFT code (94 atoms): 2,622 s on 16 vCPUs (AMD EPYC).", "the phases relaxed again in PBEsol, in our DFT code, with steps from PET-MAD (94 atoms): 193 s on 8 vCPUs (AMD EPYC).", "PBEsol relaxations and responses to fields and strains, for 3 phases, in our DFT code (94 atoms): 1,062 s on 16 vCPUs (Intel Xeon).", "the phases relaxed again in LDA, in our DFT code, with steps from PET-MAD (94 atoms): 205 s on 8 vCPUs (AMD EPYC).", "LDA relaxations and responses to fields and strains, for 3 phases, in our DFT code (94 atoms): 1,481 s on 16 vCPUs (AMD EPYC).", "HSE06 single points in our DFT code, with a search for lower electronic states (94 atoms): 29 s on one H100."]}